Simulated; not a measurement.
{"formula": "CeTiO3Cl", "space_group": "C2/m", "property": "band gap", "method": {"name": "HSE06, without phonons or spin–orbit coupling", "program": "dft", "known_error": "We have no test on such magnets, and in our tests on 44 magnetic insulators of 3d metals HSE06 missed the measured gap by 0.7 eV on average."}, "notes": ["The least direct gap is taken within one spin.", "Coordinates of k are in the reciprocal axes of the conventional cell.", "The remaining notes are on the crystal's structure and ground state.", "r²SCAN+U can choose the wrong magnetic order, or give one to a crystal that really has none."], "caution": "The crystal's structure or ground state is in some doubt; see the notes after the results.", "values": {"band_gap_eV": 2.59, "gap_type": "indirect", "valence_top_at": "zone-boundary point k = (0.5, 0.5, −0.5)", "conduction_bottom_at": "zone-boundary point k = (1, 0, −0.5)", "least_direct_gap_eV": 2.64, "least_direct_gap_at": "zone-boundary point k = (1, 0, −0.5)", "sizes_of_the_largest_moments_within_atomic_spheres_μB": {"Ce": 0.92}}, "structure": {"cell": {"a": 9.752, "b": 3.997, "c": 10.46, "beta": 106.51}, "sites": [["Ce", "4i", 0.2185, 0, 0.2081], ["Ti", "4i", 0.3773, 0, 0.561], ["O", "4i", 0.1677, 0, 0.4426], ["O", "4i", 0.3484, 0, 0.7309], ["O", "4i", 0.4239, 0, 0.3835], ["Cl", "4i", 0.1116, 0, 0.9026]], "relaxed_in": "r²SCAN+U (U = 1 eV on Ce and 1.4 eV on Ti)", "starting_structure": "a calculated one, made by putting other elements into a structure from the Materials Project or the Crystallography Open Database and relaxing it with the learned potential PET-OMat"}, "ground_state": {"method": "r²SCAN+U", "program": "dft", "energy_above_hull_meV_per_atom": 6, "band_gap_eV": 0.98, "magnetic_order": "ferromagnetic", "kind_of_order_is_decided_in_this_method": false}, "notes_on_the_results": {"notes": ["Both edges belong to the majority spin.", "The remaining notes are on the crystal's structure and ground state.", "The magnetic order is undecided, since the lowest states are too close to rank with confidence."]}, "run_times": {"this_property": ["HSE06 single point with band energies (12 atoms, 54 k-points, bands at 5 k-points, spin-polarised): 6.6 min on 16 vCPUs (Intel Xeon)."]}}